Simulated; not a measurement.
{"material": "amorphous Al₈₀Si₁₄Zr₆ oxide", "nominal_atomic_percent": {"Al": 30.77, "O": 61.54, "Si": 5.38, "Zr": 2.31}, "how_its_cells_were_made": "The learned potential PET-MAD-S 1.6 cooled 6 melts of about 98 atoms (starting temperature 3200 to 3300 K) at 70 to 73 K/ps, with its pressure corrected to DFT's, to 45% of their starting temperature, and then to 300 K in a few ps. VASP, in r²SCAN+rVV10 without spin, then relaxed each glass's atoms and volume at 0 K. Springs kept the hot anions from pairing. So fast a quench leaves more disorder than a real glass has, and the composition may really crystallise or unmix.", "cell": "Number 3 of 6. One cell's values scatter about the glass's.", "atoms_in_the_cell": {"Al": 30, "O": 61, "Si": 5, "Zr": 3}, "structure": {"method": "A learned potential's quench, last relaxed in r²SCAN+rVV10 by our DFT code.", "cubic_cell_side_angstrom": 10.379, "positions_angstrom": {"Al": [[5.96, 1.27, 4.07], [4.77, 6.58, 2.65], [6.95, 7.25, 4.19], [4.53, 0.22, 9.29], [2.04, 0.87, 8.43], [4.18, 5.37, 7.92], [9.89, 2.54, 7.16], [5.99, 4.58, 4.84], [2.71, 8.46, 1.8], [1.19, 2.03, 4.72], [1.56, 6.31, 3.37], [0.52, 7.4, 9.99], [10.33, 4.2, 10.1], [9.17, 5.16, 4.85], [2.87, 4.72, 5.55], [5.45, 7.91, 8.11], [10.35, 8.3, 4.19], [8.47, 2.29, 4.47], [0.2, 3.53, 2.6], [0.67, 0.28, 2.25], [8.05, 2.63, 1.41], [6.71, 5.42, 1.32], [3.65, 1.26, 1.32], [2.88, 7.67, 8.94], [2.27, 3.59, 8.34], [8.37, 4.57, 7.73], [5.0, 3.56, 2.22], [5.86, 9.48, 1.69], [3.81, 7.52, 5.49], [8.08, 10.08, 3.33]], "O": [[7.57, 2.2, 10.2], [5.1, 0.29, 0.62], [4.86, 1.87, 2.8], [8.08, 10.13, 9.45], [1.07, 9.96, 7.98], [2.45, 10.34, 1.96], [1.34, 4.79, 2.42], [1.26, 2.28, 7.69], [4.93, 1.23, 5.54], [9.91, 9.88, 3.41], [3.75, 9.2, 5.52], [8.15, 1.55, 2.8], [7.68, 0.68, 4.98], [3.92, 7.12, 7.23], [7.67, 5.53, 10.31], [0.85, 8.52, 5.69], [0.58, 5.77, 0.09], [4.68, 4.48, 6.1], [4.84, 4.75, 3.54], [6.9, 3.62, 7.59], [9.31, 4.18, 6.3], [2.66, 6.31, 4.83], [9.43, 8.11, 0.02], [6.79, 3.76, 1.91], [9.25, 3.8, 3.74], [9.54, 3.63, 8.66], [6.7, 6.72, 2.5], [0.81, 1.92, 2.96], [7.43, 5.68, 4.93], [3.6, 0.75, 7.5], [2.44, 4.91, 7.24], [8.37, 6.25, 8.01], [9.62, 3.42, 1.13], [2.28, 0.85, 5.2], [1.64, 3.64, 9.94], [5.19, 7.16, 4.44], [6.66, 7.96, 9.47], [6.29, 8.75, 6.81], [6.21, 10.03, 3.34], [10.05, 0.19, 0.81], [8.49, 1.37, 7.61], [3.02, 1.03, 9.88], [3.56, 3.12, 1.23], [10.22, 6.43, 4.2], [1.84, 3.61, 4.83], [4.19, 8.9, 8.93], [5.82, 6.04, 8.3], [4.94, 5.34, 1.16], [3.0, 6.54, 2.22], [6.71, 2.94, 4.78], [7.72, 9.43, 1.56], [8.19, 8.48, 4.54], [9.29, 8.69, 7.33], [3.33, 6.01, 9.44], [9.97, 1.86, 5.48], [2.07, 8.14, 0.14], [4.55, 8.31, 1.9], [6.02, 1.0, 8.44], [4.08, 3.49, 8.43], [1.3, 8.07, 2.95], [1.16, 7.5, 8.25]], "Si": [[3.59, 0.32, 5.88], [7.59, 1.2, 8.99], [0.52, 8.66, 7.24], [7.23, 6.51, 9.11], [8.86, 9.55, 0.36]], "Zr": [[5.36, 2.61, 7.15], [2.77, 4.99, 0.77], [7.89, 9.71, 6.51]]}}, "density": {"method": "The volume that VASP's r²SCAN+rVV10 gave after the learned potential's quench.", "known_error": "It was 4% from the measured density (root mean square) in 45 oxide glasses and dense films.", "g_per_cm3": 3.27}, "thermal_conductivity": {"method": "Calculated by the harmonic theory of Allen and Feldman, in r²SCAN+rVV10 without spin, by our plane-wave PAW DFT code. That relaxed the cell's atoms again at its volume, to 0.003 eV/Å, and found its force constants by perturbation theory, at 500 eV and Γ. They were interpolated to 4×4×4 wavevectors, with the long-ranged forces of the Born charges. A mode's diffusivity sums its couplings to the others by the heat flux, and we gave that sum's delta function a Gaussian's standard deviation of 1.5 meV, which is four spacings of the lower half of the modes. The modes have Bose–Einstein statistics, and the structure is frozen at every temperature. Anharmonicity, the long free paths of sound waves, any electrons' heat and a film's interfaces are left out.", "known_error": "It usually reads low, and it failed its check on films. For about 55 bulk oxide glasses at room temperature, it gave a median 0.8 of the measured value, and 0.65 to 1.1 for eight in ten. About a quarter of those were measured as diffusivities, which we multiplied by our own heat capacities. For 19 oxide and nitride films the median was 0.8 too, but that range was 0.5 to 1.6, and it predicted the changes between one laboratory's films no better than assuming none. In–Zn and In–Ga–Zn oxides read 0.45 to 0.75, and no oxide of Hf or Zr could be checked. Other temperatures are nearly unchecked, and the cold values can be much lower still, as Si₃N₄'s was at 100 K.", "at_300_k_w_per_m_k": 1.26, "along_x_y_and_z_at_300_k_w_per_m_k": [1.28, 1.32, 1.17], "by_temperature_w_per_m_k": {"100 K": 0.503, "150 K": 0.777, "200 K": 0.986, "250 K": 1.14, "300 K": 1.26, "400 K": 1.4, "500 K": 1.49, "600 K": 1.54}}, "dielectric_response": {"method": "Perturbation theory in r²SCAN+rVV10 by our DFT code, on a shifted 2×2×2 mesh, with the ions' part from the harmonic modes at Γ. One soft mode can dominate that part in a cell.", "known_error": "These weren't themselves checked against measurements. In 356 oxide cells both constants were a median 2% above those of a method in VASP, whose static constant erred by about 25% against measured oxides. That one was 1.6 to 1.8 times too high for five of nine films with much La or Zr, and only 0.4 to 0.6 of the four highest measured constants, those of Nb₂O₅, SrTa₂O₆, LaLuO₃ and a bismuth borate.", "electronic_dielectric_constant": 2.87, "static_dielectric_constant": 8.47, "mean_born_charges_e": {"Al": 2.8, "O": -1.85, "Si": 3.2, "Zr": 4.38}}, "run_times": ["r²SCAN+rVV10 relaxation, perturbation theory with a field and Allen–Feldman sums in our DFT code (99 atoms): 392 s on 16 vCPUs (AMD EPYC)."]}